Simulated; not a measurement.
{"formula": "NdRu4Sb12", "space_group": "Im-3", "property": "optical response and colour of a metal", "method": {"name": "r²SCAN", "program": "our DFT code", "known_error": "In our tests on 21 metals, its reflectance near 633 nm missed the measured one by 4 percentage points in the median, but by 19 to 28 in copper, TiN and AuAl₂, and in an earlier test by 38 in VN."}, "notes": ["The spectrum is that of independent particles, without local fields or spin–orbit coupling. The free electrons' damping isn't calculated, but taken as 0.1 eV. The transitions between bands are smeared by 0.1 eV, and their lifetimes, which would smooth peaks and dips, are left out.", "A reflectance is a flat surface's at normal incidence, and the colour is that of its mirror reflection in daylight. They and ε are means over polarisations. The film is free-standing and has that mean ε, and the sunlight is AM1.5G. The sphere is far smaller than the wavelength, and a value for a range is a mean over photon energy.", "The 4f electrons of Nd are held in the core, so every transition from or to them is missing.", "The lowest plasmon is taken as the first energy at which ε₁ rises through zero with an ε₂ under 2, or under 5 if that zero is sharp. The strongest peak of energy loss can lie far higher. Over 8 eV ε₁ often grazes zero, so the plasmon can be many eV wide, and another zero could have counted. Its energy hasn't been tested against measurement.", "The remaining notes are on the crystal's structure and ground state.", "Nd is calculated as trivalent, with its 4f electrons held in the core, so their moment and levels are left out. Its PAW file is pslibrary's, regenerated with an added f projector that was set by agreement with VASP.", "The ground state's values with spin–orbit coupling are our DFT code's without it, plus the changes that VASP finds in r²SCAN, since our DFT code can't add it with our PAW files that hold 4f electrons in the core."], "values": {"unscreened_plasma_energy_of_free_electrons_eV": 1.76, "lowest_plasmon_eV": 16.26, "interband_onset_eV": null, "reflectance_percent": {"450 nm": 54, "550 nm": 50, "633 nm": 48, "650 nm": 49}, "permittivity_at_633_nm": {"ε1": 17, "ε2": 19}, "interband_ε2": {"0.5 eV": 11, "0.75 eV": 3.5, "1 eV": 8.0, "1.25 eV": 24, "1.5 eV": 17, "2 eV": 19, "3 eV": 24, "5 eV": 12}, "colour_CIELAB": {"L*": 76, "a*": -1, "b*": -4, "C*": 4}, "sunlight_absorbed_by_an_opaque_piece_percent": 50, "daylight_through_a_10_nm_film_percent": 19, "absorption_of_a_small_sphere_in_water_um2_per_um3": {"400 to 700 nm": 7.4, "700 to 1350 nm": 2.5}, "mean_interband_ε2_from_800_to_2500_nm": 12}, "structure": {"cell": {"a": 9.33}, "sites": [["Nd", "2a", 0, 0, 0], ["Ru", "8c", 0.25, 0.25, 0.25], ["Sb", "24g", 0, 0.1577, 0.3407]], "relaxed_in": "r²SCAN", "starting_structure": "a calculated one from the Materials Project"}, "ground_state": {"method": "r²SCAN", "program": "our DFT code", "energy_above_hull_meV_per_atom": 0, "magnetic_order_without_4f_moments": "none"}, "notes_on_the_results": {"notes": ["The mean ε₁ first rises through zero at 0.48 eV, but with an ε₂ of 15 that is too damped to count as a plasmon. The lowest zero that is sharp, or has little loss, is the plasmon at 16.26 eV.", "Up to 8 eV, the mean ε₂ of the transitions between bands has local peaks of 24 at 1.3 eV and 27 at 2.7 eV. It is already over 1 at 0.3 eV, the lowest energy that is looked at, so no onset is given. A clear window, in which it stays under 1 just above the plasmon, is looked for only where the plasmon lies under 5 eV.", "The absorption of a small sphere of it in water has no strong, clear peak between 0.5 and 5 eV, but rises to 44 μm² per μm³ by 5 eV. The sphere's plasmon needs ε₁ near −3.5 and a small ε₂."]}, "run_times": {"this_property": ["Our DFT code, r²SCAN single point with independent-particle optics (17 atoms, 6×6×6 k-mesh, 266 bands, k·p interpolation between the k-points): 2.3 min on 4 vCPUs (AMD EPYC)."]}}